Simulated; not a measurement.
{"step": "CCHCH(O)CCC* → CCCCHO* + CHC*", "face": "Ru(10-11)", "about": "Part of a network of reactions for the thermal atomic layer deposition of Ru on itself. The slab was cut from the crystal at rev-vdW-DF2's lattice (a = 2.711, c = 4.276 Å), and is 6.5 Å thick, with its lowest 50% of atoms held. In rev-vdW-DF2 its surface energy is 10% above that of the lowest face that was tried, (0001). In rev-vdW-DF2's tests of this slab with Cl, CO and an adatom, a finer k-mesh than the energies' moved an energy of adsorption by up to 0.02 eV (1.0%), a wider cell (where the site was the same) by 0.008 eV (0.4%), and more held layers by 0.09 eV (4.8%), where the percentages are of those energies' mean size.", "method": "Plane-wave PAW DFT in our DFT code. rev-vdW-DF2 made the structures and vibrations, from starts that learned potentials proposed, and r²SCAN+rVV10, optB88-vdW and RPBE are single points on those structures. optB88-vdW is close kin to rev-vdW-DF2, so their agreement shows little, and RPBE has no dispersion, so it binds large fragments too weakly. A star marks what is adsorbed. Each fragment is alone in its cell on a clean face, where a film that grows is crowded and rough. Energies are electronic, with no zero-point energy unless they say so. The slab is Ru56, with its lowest 28 atoms held, in a cell of 0.93 nm² by 22.5 Å, with a dipole correction. Its k-mesh is 2×2 shifted for structures and 3×3 for energies, which are extrapolated from a Gaussian smearing of 0.2 eV. Each energy had a search for lower electronic states. rev-vdW-DF2's also tested for a magnet, and the other methods have spin only where it found one. Wavenumbers are with the slab held still, so by the reduced mass the stretch of a bond to one of its atoms is too low, by up to about half where that atom is much the lighter. Reactants and products are each at their lowest found, and apart, from runs that aren't among those timed here. Atoms count as bonded within 1.22 times the sum of their covalent radii plus 0.1 Å, and hollows of different stacking aren't told apart.", "search": "The learned potential PET-MAD began 18 scans and 40 guesses with the bonds half made, and refined the lowest, which it also tried at 24 other places. Another learned potential climbed from 32 copies of the lowest tops. DFT tried 2 of the lowest paths, and a lower one may exist. Moves between sites and conformers are taken to be faster than the step. One calculator jumped between all these structures, which is the likely cause of any warning on its trajectory's energy.", "known_errors": ["Against 15 barriers of small molecules on Ru, Rh, Ir and NiAl, derived from measurements (three are those of functionals that match molecular beams, one of them RPBE), the mean absolute error was 0.41 eV (46% of the mean size) in rev-vdW-DF2, 0.50 (55%) in r²SCAN+rVV10, 0.35 (39%) in optB88-vdW and 0.16 (18%) in RPBE. On average rev-vdW-DF2 put the 7 from the gas 0.56 eV (77%) too low, the 5 splittings on the surface 0.29 eV (31%) too low and the 3 recombinations 0.28 eV (22%) too high. In rev-vdW-DF2, 29 differences between them of over 0.2 eV (0.87 on average) were 58% off, and 86% had the right sign. So rev-vdW-DF2 missed our pass mark (0.2 eV and 25%, with differences under 50% off and 85% right in sign). RPBE met it. Trends between faces are barely tested. No measured case had a halogen, a precursor or a large ligand, or was on Mo or a silicide.", "A random 162 steps were searched again on PET-MAD alone, about three times as hard and from another seed. In rev-vdW-DF2 its top was over 0.1 eV lower (about 14% of a typical barrier) in 24, and that much higher in 11. Only 10 of the lower ones were converged saddles that lead to the products, and those were at most 0.5 eV lower.", "As a test of the program alone, VASP made r²SCAN+rVV10 single points on the same structures for 1099 steps of smaller fragments without spin. Its barriers differed from our DFT code's by a mean 0.004 eV (0.6% of their mean size), and by at most 0.03."], "outcome": "The top is a saddle that was converged on DFT's forces, with a negative curvature along its mode. DFT relaxations from its two sides gave the structures before and after it. Those could stop at 0.05 eV/Å, so either may be a shelf and no true minimum.", "top_above_the_reactants_eV": {"rev-vdW-DF2": 0.7, "r²SCAN+rVV10": 0.73, "optB88-vdW": 0.7, "RPBE": 0.71, "range": "0.03 eV, 4% of their mean size (0.03 eV without RPBE)"}, "reaction_energy_eV": {"rev-vdW-DF2": -0.65, "r²SCAN+rVV10": -0.74, "optB88-vdW": -0.64, "RPBE": -0.76, "range": "0.12 eV, 17% of their mean size (0.10 eV without RPBE)", "signs": "agree"}, "rates": {"about": "By transition-state theory, at kT/h over the highest in free energy of the top and the two sides, with no tunnelling, diffusion or count of equivalent paths. Where two fragments meet, a constant is per site, and is to be multiplied by both coverages. The adsorbate's atoms vibrate harmonically on a rigid slab, with imaginary modes and those under 50 cm⁻¹ raised to that, which understates the entropy of what is loosely bound.", "°C": [200, 300, 400], "forward": {"rev-vdW-DF2_zero_point_change_to_the_top_eV": -0.09, "rev-vdW-DF2_prefactor_over_the_top_at_300_°C_per_s": "1.4e+13", "log10_rate_constant_per_s": {"rev-vdW-DF2": [6.5, 7.7, 8.6], "r²SCAN+rVV10": [6.2, 7.5, 8.4], "optB88-vdW": [6.5, 7.7, 8.6], "RPBE": [6.4, 7.6, 8.5], "range": [0.3, 0.2, 0.2], "range_without_RPBE": [0.3, 0.2, 0.2]}}, "backward": {"rev-vdW-DF2_zero_point_change_to_the_top_eV": -0.01, "rev-vdW-DF2_prefactor_over_the_top_at_300_°C_per_s": "2.6e+12", "log10_rate_constant_per_s": {"rev-vdW-DF2": [-2.0, 0.5, 2.3], "r²SCAN+rVV10": [-3.2, -0.5, 1.5], "optB88-vdW": [-1.9, 0.6, 2.4], "RPBE": [-3.2, -0.5, 1.4], "range": [1.3, 1.1, 1.0], "range_without_RPBE": [1.3, 1.1, 0.9]}}}, "in_rev-vdW-DF2": {"apart": {"CCHCH(O)CCC*": "C to 4 Ru (×2); C to 2 Ru (×2); O to 1 Ru; C to 1 Ru", "CHC*": "C to 4 Ru; C to 2 Ru", "CCCCHO*": "C to 4 Ru; C to 2 Ru (×2); O to 1 Ru"}, "along_the_path": {"before": {"eV_against_the_top_on_the_structures_mesh": -0.7, "parting_C4–C7_Å": 1.54, "bonded": "C to 4 Ru (×2); C to 2 Ru (×2); O to 1 Ru; C to 1 Ru"}, "top": {"eV_against_the_top_on_the_structures_mesh": 0.0, "parting_C4–C7_Å": 2.06, "bonded": "C to 4 Ru (×2); C to 2 Ru (×2); O to 1 Ru; C to 1 Ru"}, "after": {"eV_against_the_top_on_the_structures_mesh": -1.05, "parting_C4–C7_Å": 3.29, "bonded": "C to 4 Ru (×2); C to 2 Ru (×3); O to 1 Ru"}}, "at_the_top": {"bonds_to_the_slab_Å": {"C1–Ru(s)": [2.0, 2.06, 2.35, 2.52], "C2–Ru(s)": [2.14, 2.23], "C3–Ru(s)": [2.05, 2.15], "O6–Ru(s)": [2.08], "C7–Ru(s)": [2.16], "C9–Ru(s)": [2.0, 2.17, 2.17, 2.33]}, "own_bonds_Å": {"C1–C2": 1.37, "C2–C3": 1.38, "C3–C4": 1.47, "C4–H5": 1.1, "C4–O6": 1.3, "C7–H8": 1.09, "C7–C9": 1.37}, "bader_charge_e": -1.73, "bader_charges_e": {"C1": -0.38, "C2": -0.31, "C3": -0.21, "C4": 0.76, "H5": 0.07, "O6": -1.02, "C7": -0.24, "H8": 0.1, "C9": -0.49}, "work_function_eV": {"clean": 5.2, "with_it": 4.8}, "d_band_centre_of_the_bonded_atoms_when_clean_eV": -1.38, "largest_move_of_a_slab_atom_Å": 0.2, "wavenumbers_cm-1": "560i 169 181 246 282 285 318 339 366 402 426 435 467 513 537 606 630 811 872 905 1159 1207 1307 1319 1543 2960 3089", "structure_Å": "C1 0.00 0.00 1.01; C2 1.30 0.04 1.42; C3 2.48 0.74 1.57; C4 3.25 1.55 2.52; H5 3.21 1.33 3.60; O6 3.44 2.80 2.18; C7 4.99 0.68 1.85; H8 5.51 0.13 2.63; C9 5.36 1.61 0.91; Ru(s) 1.61 1.47 -0.26; Ru(s) 1.53 -1.28 -0.24; Ru(s) -1.06 1.50 0.06; Ru(s) -1.16 -1.31 0.05; Ru(s) 3.81 0.04 0.16; Ru(s) 3.82 2.93 0.14; Ru(s) 6.45 2.82 -0.25; Ru(s) 6.36 0.08 -0.26"}}, "run_times": ["a search for a fragment's poses with the learned potential PET-MAD (65 atoms): 399 s on 16 vCPUs (AMD EPYC).", "a search for a step's saddles with the learned potential PET-MAD (65 atoms): 653 s on 16 vCPUs (Intel Xeon).", "rev-vdW-DF2 search for a saddle and its ends in our DFT code, with the learned potential PET-MAD choosing the steps (65 atoms): 400 s on 16 vCPUs (AMD EPYC).", "rev-vdW-DF2 relaxation of a slab in our DFT code (56 atoms): 27 s on 16 vCPUs (AMD EPYC).", "rev-vdW-DF2 single point on a slab in our DFT code, with a search for lower electronic states, 3 runs (56 to 65 atoms): 19 to 218 s each on 16 vCPUs (AMD EPYC).", "r²SCAN+rVV10 single point on a slab in our DFT code, with a search for lower electronic states, 2 runs (56 to 65 atoms): 133 to 134 s each on 16 vCPUs (AMD EPYC).", "optB88-vdW single point on a slab in our DFT code, with a search for lower electronic states, 2 runs (56 to 65 atoms): 36 to 45 s each on 16 vCPUs (AMD EPYC).", "RPBE single point on a slab in our DFT code, with a search for lower electronic states, 2 runs (56 to 65 atoms): 65 to 150 s each on 16 vCPUs (Intel Xeon).", "searches for saddles and their ends with a learned potential, and not DFT (65 atoms): 20 s on one shared H100.", "rev-vdW-DF2 force constants of an adsorbate by finite differences in our DFT code, 2 runs (65 atoms): 330 to 1,182 s each on 16 vCPUs (AMD EPYC, Intel Xeon)."]}